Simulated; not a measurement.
{"formula": "Hf2ZrNiPd3As4", "space_group": "Pm", "property": "plasma frequency and Fermi velocity", "method": {"name": "r²SCAN", "program": "The DFT code and BoltzTraP2 26.3.1", "known_error": "In our tests on 28 metals, its plasma frequencies missed the measured ones by 13% in the median and were mostly too high, most of all in the magnets Fe and FeSn, at 1.7 and 2.6 times the measured."}, "notes": ["BoltzTraP2 interpolated the bands from 2126 irreducible k-points. The sums over the Fermi surface are at 300 K, without spin–orbit coupling. The plasma frequency is Drude's, unscreened. All electrons are taken to have one mean free path λ, which isn't calculated. Correlations that make electrons heavier are left out."], "caution": "Some of these results are doubtful; see the notes after them.", "values": {"plasma_frequency_eV": 0.98, "rms_fermi_velocity_1e5_m_per_s": 2.82, "resistivity_times_mean_free_path_1e-16_ohm_m2": 154, "lowest_plasma_frequency_eV": 0.7, "highest_plasma_frequency_eV": 1.12, "resistivity_times_mean_free_path_along_best_axis_1e-16_ohm_m2": 107, "resistivity_times_mean_free_path_along_worst_axis_1e-16_ohm_m2": 297}, "structure": {"cell": {"a": 6.571, "b": 3.874, "c": 7.593, "beta": 89.9}, "sites": [["Hf", "1a", 0, 0, 0], ["Hf", "1b", 0.4273, 0.5, 0.4912], ["Zr", "1a", 0.5048, 0, 0.8716], ["Ni", "1b", 0.3335, 0.5, 0.1267], ["Pd", "1a", 0.118, 0, 0.6134], ["Pd", "1a", 0.5909, 0, 0.2435], ["Pd", "1b", 0.8202, 0.5, 0.7396], ["As", "1a", 0.2001, 0, 0.2933], ["As", "1a", 0.7147, 0, 0.5528], ["As", "1b", 0.2189, 0.5, 0.8222], ["As", "1b", 0.7232, 0.5, 0.0658]], "relaxed_in": "r²SCAN", "starting_structure": "a calculated one from the Open Quantum Materials Database"}, "ground_state": {"method": "r²SCAN", "program": "dft", "energy_above_hull_meV_per_atom": 18, "magnetic_order": "none"}, "notes_on_the_results": {"notes": ["The plasma frequency is 1.12 eV along b, 1.06 at 22° from [101] and 0.70 at 13° from [10−1], with a root mean square of 0.98. On their own k-mesh, these sums have 0.080 states per eV and atom at the Fermi level.", "The resistivity times λ is 107 × 10⁻¹⁶ Ω m² along b, 148 at 22° from [101] and 297 at 14° from [10−1], with a harmonic mean of 154.", "In this method it has few carriers, whose number rests on a slight overlap of the bands, so these figures are only rough."]}, "run_times": {"this_property": ["r²SCAN single point with band energies, 8 runs (11 atoms, 216 k-points): from 22 s (bands at 109 k-points) to 72 s (bands at 1,063 k-points) on 16 vCPUs (AMD EPYC), summing to 6.2 min.", "BoltzTraP2, band interpolation and Boltzmann transport, 4 runs (11 atoms, 4 bands): from 2 s (109 irreducible k-points) to 16 s (2,126 irreducible k-points) on 4 vCPUs (AMD EPYC), summing to 24 s.", "Together these used 1.7 vCPU-hours."]}}